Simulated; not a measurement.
{"formula": "MgRhZn", "space_group": "Amm2", "property": "plasma frequency and Fermi velocity", "method": {"name": "r²SCAN", "program": "The DFT code and BoltzTraP2 26.3.1", "known_error": "In our tests on 28 metals, its plasma frequencies missed the measured ones by 13% in the median and were mostly too high, most of all in the magnets Fe and FeSn, at 1.7 and 2.6 times the measured."}, "notes": ["BoltzTraP2 interpolated the bands from 396 irreducible k-points. The sums over the Fermi surface are at 300 K, without spin–orbit coupling. The plasma frequency is Drude's, unscreened. All electrons are taken to have one mean free path λ, which isn't calculated. Correlations that make electrons heavier are left out."], "caution": "The crystal's structure or ground state is in some doubt; see the notes after the results.", "structure": {"cell": {"a": 4.248, "b": 3.113, "c": 13.239}, "sites": [["Mg", "2a", 0, 0, 0], ["Mg", "2a", 0, 0, 0.318], ["Rh", "2a", 0, 0, 0.6577], ["Rh", "2b", 0.5, 0, 0.8599], ["Zn", "2b", 0.5, 0, 0.1892], ["Zn", "2b", 0.5, 0, 0.5236]], "relaxed_in": "r²SCAN", "starting_structure": "a calculated one from the Alexandria database"}, "values": {"plasma_frequency_eV": 4.89, "rms_fermi_velocity_1e5_m_per_s": 7.5, "resistivity_times_mean_free_path_1e-16_ohm_m2": 16.1, "lowest_plasma_frequency_eV": 3.96, "highest_plasma_frequency_eV": 6.09, "resistivity_times_mean_free_path_along_best_axis_1e-16_ohm_m2": 10.5, "resistivity_times_mean_free_path_along_worst_axis_1e-16_ohm_m2": 23.1}, "ground_state": {"method": "r²SCAN", "program": "dft", "energy_above_hull_meV_per_atom": 17, "magnetic_order": "none"}, "notes_on_the_results": {"notes": ["The plasma frequency is 6.09 eV along a, 4.37 along c and 3.96 along b, with a root mean square of 4.89. On their own k-mesh, these sums have 0.24 states per eV and atom at the Fermi level.", "The resistivity times λ is 10.5 × 10⁻¹⁶ Ω m² along a, 20.8 along c and 23.1 along b, with a harmonic mean of 16.1.", "The remaining notes are on the crystal's structure and ground state.", "Another structure of this formula, one built by analogy with a form of MgCoZn, in space group Imma, lies 9 meV per atom below the crystal."]}, "run_times": {"this_property": ["r²SCAN single point with band energies, 2 runs (6 atoms, 560 k-points): 26 s (bands at 168 k-points) and 76 s (bands at 320 k-points) on 4 vCPUs (Intel Xeon).", "r²SCAN single point with band energies (6 atoms, 560 k-points, bands at 396 k-points): 13 s on 16 vCPUs (Intel Xeon).", "BoltzTraP2, band interpolation and Boltzmann transport, 2 runs (6 atoms, 3 bands): 7 s (168 irreducible k-points) and 8 s (396 irreducible k-points) on 4 vCPUs (Intel Xeon).", "Together these used 11 vCPU-minutes."]}}